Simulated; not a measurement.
{"formula": "Hf12Al3Sn", "space_group": "P4/mmm", "property": "orbital make-up of the electronic states", "method": {"name": "r²SCAN, with Löwdin's projections of the states", "program": "our DFT code", "known_error": "In our tests on 61 crystals, our DFT code and VASP agreed within 0.05 eV on a centre and 1 point on a share nine times in ten, but another choice of orbitals often changes a share by 10 to 60% of itself, and typically moves a centre by 0.1 eV, or by 0.3 for an early metal's d and 0.7 for a metal's p."}, "notes": ["Our DFT code projects the states on free atoms' orbitals, made orthogonal by Löwdin's method, and our own script averages over energy, so counts and shares are approximate.", "A shell's centre is the mean energy of the middle 80% of its filled states, over all its element's atoms, and its marks are the means around their 10% and 90% points. Its count includes its share of the bonds, so a formally empty shell has one too.", "Energies are from the Fermi level, and states are counted down to −17 eV. A shell may have gaps between its marks, so its centre is a mean and needn't be a level. Weight in a distant band can pull a mark far out, and the centre too.", "Densities of states are of both spins, and are converged to about 5%, except beside narrow peaks and in dips. Those at the Fermi level are averaged over about 0.1 eV, so beside a steep edge they take in its tail.", "The rest of the states lies in shells that aren't named, such as most elements' outer s, or in no orbital, as between the atoms. Most metals' empty p shells aren't projected on, so their neighbours' counts and shares take in part of that weight.", "These states are calculated without spin–orbit coupling, which would split Hf 5d and Sn 5p."], "values": {"filled_shells": {"Hf 5d": {"electrons_per_atom": 3.1, "centre_eV": -1.73, "lower_mark_eV": -4.3, "upper_mark_eV": -0.3}, "Al 3p": {"electrons_per_atom": 2.4, "centre_eV": -2.64, "lower_mark_eV": -5.0, "upper_mark_eV": -1.0}, "Sn 5s": {"electrons_per_atom": 1.2, "centre_eV": -8.45, "lower_mark_eV": -9.4, "upper_mark_eV": -5.8}, "Sn 5p": {"electrons_per_atom": 3.0, "centre_eV": -3.28, "lower_mark_eV": -5.2, "upper_mark_eV": -1.2}}, "states_at_the_fermi_level_per_eV_per_atom": 0.72, "mean_states_per_eV_per_atom_in_ranges_from_the_fermi_level": {"−1.5 to 0 eV": 0.84, "−0.3 to 0 eV": 0.96, "0 to 0.3 eV": 0.56, "0 to 1.5 eV": 0.79}, "shares_at_the_fermi_level_percent": {"Hf 5d": 80, "Al 3p": 6, "Sn 5p": 3, "the rest": 11}, "states_at_the_fermi_level_per_eV_per_atom_of_its_element": {"Hf 5d": 0.77, "Al 3p": 0.22, "Sn 5s": 0.015, "Sn 5p": 0.31}}, "structure": {"cell": {"a": 4.322, "c": 17.548}, "sites": [["Hf", "1a", 0, 0, 0], ["Hf", "1b", 0, 0, 0.5], ["Hf", "2g", 0, 0, 0.2455], ["Hf", "4i", 0, 0.5, 0.1229], ["Hf", "4i", 0, 0.5, 0.3681], ["Al", "1c", 0.5, 0.5, 0], ["Al", "2h", 0.5, 0.5, 0.2473], ["Sn", "1d", 0.5, 0.5, 0.5]], "relaxed_in": "r²SCAN", "starting_structure": "a calculated one from the Alexandria database"}, "ground_state": {"method": "r²SCAN", "program": "our DFT code", "energy_above_hull_meV_per_atom": 25, "magnetic_order": "none"}, "notes_on_the_results": {"notes": ["Within 1.5 eV of the Fermi level the density of states, per eV and atom and averaged over about 0.1 eV, is highest (1.26) at +0.60 eV. It stays above half of that from +0.28 to +1.18 eV. Within 1.5 eV of the Fermi level it is lowest (0.12) at the upper end of that range."]}, "run_times": {"this_property": ["Our DFT code, r²SCAN single point with density of states (16 atoms, 192 k-points, 900-point k-mesh for the density of states): 58 s on 16 vCPUs (Intel Xeon)."]}}